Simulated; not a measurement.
{"formula": "Cu10MgO2(PO4)6", "space_group": "P-1", "property": "relaxed structure and formation energy", "method": {"name": "r²SCAN+U (U = 3 eV on Cu)", "program": "dft", "known_error": "On oxides, oxysalts and halides of mono- and divalent Cu in our tests, each left out of the fit of its elements' energies, it missed measured formation enthalpies by 0.02 eV per atom on average. Its competing phases and elements may have used any of our builds. Put on one zero, their energies agreed within 0.13 meV per atom in nine of ten, but about one magnetic run in fifty ended in another state."}, "notes": ["The hull is built from a list of measured and predicted phases of these elements, in the same method. Most of those were relaxed by a learned potential and then loosely by DFT, which in a few left the potential's cell as it was.", "The energies of the metals with a U, and of O₂, F₂ and Cl₂, each have a shift that is fitted to measured formation enthalpies.", "A label such as Cu1 counts that element's sites, in the structure's order.", "The formation energy is relative to Cu's fitted energy, hcp Mg, black P (measured enthalpies usually start from red P or else from white P, which lies higher) and O₂'s fitted energy.", "Its gap is called direct or indirect in the zone of the magnetic cell, which is twice as large as the crystal's primitive cell and folds its bands.", "In our tests on ten oxides and oxychlorides of divalent Cu, the gap in r²SCAN with a U missed measured ones by 0.4 eV on average, and was from 1.0 too narrow to 0.4 too wide.", "r²SCAN+U can choose the wrong magnetic order, or give one to a crystal that really has none."], "caution": "Some of these results are doubtful; see the notes after them.", "structure": {"cell": {"a": 6.188, "b": 8.137, "c": 9.779, "alpha": 91.68, "beta": 90.29, "gamma": 91.17}, "sites": [["Cu", "2i", 0.0006, 0.3646, 0.7166], ["Cu", "2i", 0.2499, 0.646, 0.5824], ["Cu", "2i", 0.2541, 0.7122, 0.9547], ["Cu", "2i", 0.2545, 0.927, 0.3911], ["Cu", "2i", 0.4992, 0.6374, 0.2836], ["Mg", "1a", 0, 0, 0], ["P", "2i", 0.2471, 0.3375, 0.3928], ["P", "2i", 0.2476, 0.011, 0.728], ["P", "2i", 0.2509, 0.3599, 0.9905], ["O", "2i", 0.0424, 0.1173, 0.7203], ["O", "2i", 0.0428, 0.3952, 0.3157], ["O", "2i", 0.0521, 0.244, 0.0124], ["O", "2i", 0.2323, 0.5243, 0.07], ["O", "2i", 0.2317, 0.9283, 0.8688], ["O", "2i", 0.2448, 0.4117, 0.5417], ["O", "2i", 0.2467, 0.154, 0.4027], ["O", "2i", 0.25, 0.8832, 0.6097], ["O", "2i", 0.2508, 0.6971, 0.3838], ["O", "2i", 0.2534, 0.4075, 0.8352], ["O", "2i", 0.4446, 0.2606, 0.0274], ["O", "2i", 0.4536, 0.3997, 0.3193], ["O", "2i", 0.4551, 0.1181, 0.7209]], "relaxed_in": "r²SCAN+U (U = 3 eV on Cu)", "before_relaxation": {"source": "a calculated one from the Materials Project", "space_group": "P1", "cell": {"a": 6.204, "b": 8.215, "c": 10.177, "alpha": 89, "beta": 89.94, "gamma": 89.92}, "sites": [["Cu", "1a", 0, 0, 0], ["Cu", "1a", 0.0009, 0.7045, 0.5784], ["Cu", "1a", 0.2407, 0.416, 0.6895], ["Cu", "1a", 0.2504, 0.6482, 0.2406], ["Cu", "1a", 0.2555, 0.7134, 0.8645], ["Cu", "1a", 0.5008, 0.9994, 0.0001], ["Cu", "1a", 0.507, 0.7041, 0.5789], ["Cu", "1a", 0.7494, 0.2919, 0.9081], ["Cu", "1a", 0.7531, 0.0765, 0.3343], ["Cu", "1a", 0.7607, 0.0027, 0.7117], ["Mg", "1a", 0.2596, 0.3172, 0.3202], ["P", "1a", 0.2515, 0.3494, 0.0104], ["P", "1a", 0.2508, 0.9987, 0.27], ["P", "1a", 0.2528, 0.0067, 0.6718], ["P", "1a", 0.7515, 0.7061, 0.3089], ["P", "1a", 0.7534, 0.7019, 0.9015], ["P", "1a", 0.754, 0.3555, 0.5662], ["O", "1a", 0.0435, 0.944, 0.602], ["O", "1a", 0.0467, 0.2413, 0.9999], ["O", "1a", 0.0626, 0.1191, 0.3042], ["O", "1a", 0.2495, 0.8399, 0.3494], ["O", "1a", 0.2498, 0.9571, 0.12], ["O", "1a", 0.2513, 0.4312, 0.148], ["O", "1a", 0.2518, 0.9481, 0.8192], ["O", "1a", 0.2529, 0.4753, 0.8962], ["O", "1a", 0.2556, 0.6497, 0.6758], ["O", "1a", 0.2622, 0.1908, 0.6607], ["O", "1a", 0.4432, 0.1153, 0.3014], ["O", "1a", 0.4571, 0.2412, 0.0015], ["O", "1a", 0.4581, 0.9376, 0.6011], ["O", "1a", 0.5449, 0.7623, 0.9738], ["O", "1a", 0.5489, 0.4674, 0.5795], ["O", "1a", 0.5504, 0.6037, 0.2769], ["O", "1a", 0.7391, 0.2709, 0.4344], ["O", "1a", 0.7498, 0.0589, 0.8988], ["O", "1a", 0.7521, 0.7433, 0.463], ["O", "1a", 0.7531, 0.8755, 0.2385], ["O", "1a", 0.7545, 0.519, 0.8895], ["O", "1a", 0.7558, 0.7732, 0.7568], ["O", "1a", 0.7598, 0.237, 0.6872], ["O", "1a", 0.9514, 0.6025, 0.2764], ["O", "1a", 0.9584, 0.7631, 0.9755], ["O", "1a", 0.9663, 0.4611, 0.5695]]}}, "values": {"formation_energy_eV_per_atom": -1.767, "energy_above_hull_meV_per_atom": 34, "band_gap_eV": 2.01, "gap_is_direct": false, "least_direct_gap_eV": 2.03, "density_g_per_cm3": 4.26, "volume_Å3_per_atom": 11.44, "magnetic_order": "antiferromagnetic", "kind_of_order_is_decided_in_this_method": true, "net_moment_μB_per_formula_unit": 0.0, "dimensions_of_bonding": 3, "is_polar": false, "nearest_neighbours_Å": {"P–O": 1.5, "Cu–O": 1.85, "Mg–O": 2.0}, "neighbours": {"Cu1": "6 O (4 at 1.89 to 2.04, 1 at 2.32 and 1 at 2.69 Å) [1 more O at 3.10 Å]", "Cu2": "5 O at 1.94 to 2.11 Å [CuO₅ trigonal bipyramid]", "Cu3": "5 O (4 at 1.88 to 1.98 and 1 at 2.71 Å) [CuO₄ square, angles 80 to 95°]", "Cu4": "5 O (2 at 1.85 to 1.87 and 3 at 2.14 to 2.18 Å, the nearest two 177° apart) [distorted CuO₅ trigonal bipyramid]", "Cu5": "5 O (4 at 1.89 to 2.01 and 1 at 2.37 Å) [distorted CuO₅ square pyramid; 1 more O at 2.78 Å]", "Mg": "4 O (2 at 2.00 and 2 at 2.01 Å) [MgO₄ square, angles 78 to 102°]", "P1, P2 and P3": "4 O at 1.50 to 1.58 Å", "O1, O2, O12 and O13": "1 P at 1.54 to 1.56 Å and 2 Cu at 1.99 to 2.15 Å", "O3 and O5": "1 P at 1.55 Å, 1 Cu at 1.96 to 1.98 Å and 1 Mg at 2.00 to 2.01 Å", "O4": "1 P at 1.53 Å and 2 Cu at 1.93 and 2.69 Å", "O6": "1 P at 1.56 Å and 3 Cu (1 at 1.94, 1 at 2.32 and 1 at 2.37 Å)", "O7 and O11": "1 P at 1.50 to 1.51 Å and 1 Cu at 1.85 to 1.88 Å (P–O–Cu 139 to 173°)", "O8": "1 P at 1.53 Å and 2 Cu at 1.94 and 2.18 Å", "O9": "4 Cu (1 at 1.87, 2 at 1.89 and 1 at 2.00 Å)", "O10": "1 P at 1.58 Å and 3 Cu (2 at 1.96 and 1 at 2.71 Å)"}, "shortest_distances_of_other_pairs_Å": {"Cu–Mg": 2.87, "Cu–P": 2.9, "Cu–Cu": 2.99}, "lowest_mixture_of_other_formulas": [{"formula": "Cu3(PO4)2", "space_group": "P-1", "share_of_atoms": 0.605, "formation_energy_eV_per_atom": -1.772, "structure_is_from": "the Materials Project"}, {"formula": "Cu2Mg(PO4)2", "space_group": "P1", "share_of_atoms": 0.302, "formation_energy_eV_per_atom": -2.163, "structure_is_from": "the Materials Project"}, {"formula": "CuO", "space_group": "C2/c", "share_of_atoms": 0.093, "formation_energy_eV_per_atom": -0.813, "structure_is_from": "the Materials Project"}], "energy_above_that_mixture_meV_per_atom": 34}, "notes_on_the_results": {"notes": ["DFT reaches this structure both by itself and after a learned potential has taken the relaxation's first steps. No distortion of lower symmetry was looked for, except any that an order of spins or orbitals brings, so the crystal may be unstable against one.", "The crystal's relaxation began in space group P1 with 43 atoms in the primitive cell, and ended within 0.03 Å of the higher symmetry of space group P-1.", "Through its 5 to 6 O, each Cu shares edges with 0 to 3 Cu, 0 to 1 Mg and 0 to 1 P, and corners with 0 to 4 Cu (Cu–O–Cu 103 to 117°) and 3 to 5 P. Through its 4 O, Mg shares edges with 2 Cu, and corners with 4 P. Through its 4 O, P1 shares corners with 8 Cu. Through its 4 O, P2 shares corners with 7 Cu and 1 Mg. Through its 4 O, P3 shares an edge with 1 Cu, and corners with 5 Cu and 1 Mg.", "No other structure of this formula was found to lie lower.", "In rougher runs, whose k-points may differ, another magnetic order lies only 2.8 meV per Cu above the one that is given, and has a gap in r²SCAN+U that is about 0.5 eV narrower.", "Occupations of the d shells' natural orbitals, out of 1 for each spin, with U = 3 eV on Cu: Cu5, majority 1.00 × 3, 0.99 × 2 and minority 1.00 × 3, 0.99, 0.31; Cu4, majority 1.00 × 2, 0.99 × 2, 0.98 and minority 1.00 × 4, 0.28; Cu3, majority 1.00 × 2, 0.99 × 2, 0.98 and minority 1.00 × 3, 0.98, 0.31; Cu2, majority 1.00 × 3, 0.99 × 2 and minority 1.00 × 4, 0.29. Other sites are left out.", "The electrons with a U may settle in several states, and this is the lowest that a search found in this cell."]}, "run_times": {"relaxation_and_ground_state": ["The learned potential PET-MAD, first guess at the structure, which DFT may not use (43 atoms): 23 s on 4 vCPUs (Intel Xeon).", "r²SCAN+U single point, 70 runs (spin-polarised): from 13 s (43 atoms, 12 k-points, light settings) to 3.8 min (43 atoms, 90 k-points) on 16 vCPUs, summing to 36 min.", "r²SCAN+U single point (43 atoms, 12 k-points, light settings): 17 s on 4 vCPUs (AMD EPYC).", "r²SCAN+U search for the lowest filling of the orbitals (43 atoms, 6 k-points, spin-polarised, light settings): 6.8 min on 4 vCPUs (AMD EPYC).", "r²SCAN+U search for the lowest filling of the orbitals, 2 runs (spin-polarised, light settings): 44 s (43 atoms, 6 k-points) and 2.2 min (86 atoms, 8 k-points) on 16 vCPUs (AMD EPYC).", "r²SCAN+U relaxation, 10 runs (spin-polarised): from 71 s (43 atoms, 24 k-points, 8 steps) to 7.0 min (43 atoms, 90 k-points, 2 steps) on 16 vCPUs, summing to 24 min.", "r²SCAN+U single point with band energies, 2 runs (86 atoms, 45 k-points, spin-polarised): 4.4 min (bands at 16 k-points) and 5.0 min (bands at 38 k-points) on 16 vCPUs (AMD EPYC).", "Together these used 20 vCPU-hours."]}}